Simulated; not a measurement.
{"material": "amorphous SiO₂/largely crystalline HfO₂ with an oxide layer of 75% Y and 25% B", "family": "dipole layers between amorphous silica and largely crystalline hafnia", "design": {"dopant": "Y", "codopant": "B", "share": 25}, "added_cations_1e14_per_cm2": {"B": 1.81, "Y": 5.44}, "method": "Learned potentials made this structure. NEP89 quenched the two films, and PET-MAD relaxed them, and then, with every mass set to 25 u, melted the middle of the stack at 5000 K, held it at 3200 K for 4.5 ps, cooled it to 1400 K in 9 ps and then to 100 K, and relaxed it. r²SCAN at 500 eV (PAW, Γ point, dipole correction) then relaxed it for up to 12 steps, towards 0.12 eV/Å. Atoms tagged 0 stayed where the potentials put them, and those tagged 2 moved as one body. The undoped stacks' and crystalline oxides' values were calculated beforehand in the DFT code, with the same PAW files. A threshold shift is the vacuum step of a blank, which is the same stack with a layer of HfO₂, less this stack's.", "check_against_measurements": "This method missed its check: for six elements, differences between mean shifts were 0.32 V off, where 0.25 was allowed and predicting no change gives 0.44. That supports a large change's direction, and not its size. The other quantities are unchecked. No measured shift was compared for B. Measured with Y alone, in other stacks: −0.14 V for 0.1 nm of its oxide, and −0.22 V for 0.7 nm (Zheng et al., IEEE Transactions on Electron Devices, 2022).", "limits": "There is no silicon channel, gate metal or fixed charge, and the layer was put at the interface by hand. The potentials have no explicit long-range electrostatics. PET-MAD's energies favour large dipoles more than r²SCAN's do, so it probably exaggerates differences between layers. The slab's free faces can set its gap. The melt's height is fixed by an assumed volume for each oxide, which the added thickness mostly repeats.", "note": "This is one small glass. Its step scatters from glass to glass by 0.6 to 1.2 V, depending on the layer, so only the mean of many is a prediction. A state's shares are as the DFT code divides it among the atoms, and another division would give other shares.", "zero_of_the_shifts": "The blank only adds HfO₂ to HfO₂, which should shift nothing, yet its vacuum step lies 0.26 ± 0.05 V from that of the stack with no layer, for an unknown cause. So the zero of these shifts is unsure by about that much, and those from the blank were mostly more negative than the measured ones.", "threshold_shift_of_all_cells_V": {"mean": -0.289, "standard_error": 0.069, "cells": 127, "mean_from_the_stack_with_no_layer": -0.021}, "r2SCAN": {"vacuum_step_hafnia_less_silica_eV": -0.691, "slab_gap_eV": 4.449, "highest_filled_state_shares": {"Si": 0.0, "O": 0.95, "Hf": 0.05, "Y": 0.0, "B": 0.0}, "lowest_empty_state_shares": {"Si": 0.34, "O": 0.62, "Hf": 0.0, "Y": 0.03, "B": 0.0}, "threshold_shift_V": -1.175, "largest_force_left_eV_per_angstrom": 0.118, "dopants": {"B": {"effective_coordination_number": 2.95, "oxygen_bond_angstrom": 1.377, "share_of_its_oxygens_on_Si": 0.17, "share_of_its_oxygens_on_Hf": 0.5}, "Y": {"effective_coordination_number": 5.69, "oxygen_bond_angstrom": 2.285, "share_of_its_oxygens_on_Si": 0.64, "share_of_its_oxygens_on_Hf": 0.36}}, "Si_O_Si_bridges": 41, "oxygens_on_one_Si": 14, "O_O_bonds": 0}, "structure_from_the_learned_potentials": {"cell_angstrom": [10.5, 10.5, 29.0], "elements": "Si O O O O Si O Si O O O O O O O O Si O O O O Si Si O Si Si Si Si O O O O O O O O O Si O O O Si Si O O O Si O Si Si Si Si O O Si O O O O O O O Si Si O O Si Si O Si O O O O O O O Hf O O O O O O Hf Hf Hf Hf Hf Hf Hf O O Hf Hf Hf Hf Hf Hf Hf Hf Hf Hf O O O O O Hf O O O Hf O O Hf O O O O O O O O O O O O O Hf O O Hf O O O O O Hf O O O O O O Y Y O O O O Y O O B O Y Y O Y O B O O", "tags": "00000110011001011111111110001000100000011011111001110100100101001111111022111212111212111222212111111221221221112122111222122212221122221112211211111111111111111111", "positions_angstrom": [[9.438, 1.567, 7.378], [3.667, 6.087, 7.537], [10.252, 8.343, 5.757], [7.912, 2.169, 7.53], [0.241, 3.894, 8.659], [2.099, 5.357, 11.827], [7.074, 1.059, 17.806], [0.986, 3.529, 7.285], [6.335, 0.138, 7.292], [6.897, 5.332, 11.236], [3.975, 9.153, 12.536], [3.45, 8.221, 9.06], [4.907, 9.695, 5.4], [0.227, 0.476, 11.574], [9.073, 8.654, 8.256], [2.747, 2.341, 13.288], [3.829, 3.097, 12.31], [5.884, 10.22, 11.127], [1.001, 5.558, 10.633], [2.905, 6.787, 11.854], [1.67, 5.04, 13.349], [6.508, 6.798, 10.706], [7.708, 2.172, 12.995], [4.717, 3.842, 13.422], [10.25, 4.986, 9.767], [6.342, 1.71, 7.647], [2.511, 9.424, 8.47], [1.383, 8.343, 5.96], [1.858, 8.536, 13.678], [2.467, 2.821, 7.408], [5.47, 8.047, 7.34], [5.261, 2.635, 6.831], [6.707, 1.806, 14.193], [9.355, 0.16, 6.597], [1.267, 4.969, 6.611], [10.402, 2.577, 6.522], [9.43, 6.233, 8.997], [3.481, 10.419, 5.812], [10.253, 1.352, 8.771], [1.777, 10.325, 9.58], [5.444, 6.596, 9.516], [2.72, 5.62, 6.29], [3.68, 8.944, 16.448], [9.264, 4.341, 10.903], [5.907, 1.718, 9.225], [4.101, 7.149, 14.214], [10.052, 0.172, 13.087], [7.583, 8.795, 6.012], [6.082, 9.27, 6.477], [5.874, 1.317, 10.772], [5.624, 9.2, 12.367], [9.202, 7.795, 9.552], [2.229, 6.995, 5.527], [10.154, 8.96, 10.27], [9.071, 9.065, 6.668], [2.196, 9.582, 5.242], [9.083, 1.436, 13.223], [1.453, 8.596, 7.566], [3.56, 4.339, 5.624], [7.796, 7.7, 10.319], [3.37, 10.364, 7.452], [8.776, 6.242, 12.86], [4.518, 7.212, 8.349], [3.714, 2.834, 6.311], [9.407, 9.254, 13.511], [7.883, 3.804, 13.164], [3.14, 7.775, 13.094], [8.278, 4.975, 12.049], [5.223, 8.437, 16.469], [0.21, 0.036, 9.982], [4.345, 5.23, 15.609], [3.457, 1.497, 5.381], [0.246, 9.957, 21.732], [3.75, 2.184, 21.94], [2.326, 8.04, 16.29], [0.622, 1.016, 17.663], [0.186, 3.502, 18.329], [7.249, 0.711, 23.321], [5.502, 3.606, 20.054], [7.245, 9.957, 21.733], [3.686, 3.766, 18.125], [5.567, 6.12, 19.907], [2.045, 3.596, 20.131], [5.497, 7.118, 23.751], [7.261, 4.991, 19.616], [3.748, 0.71, 23.319], [8.85, 2.438, 18.248], [7.261, 10.246, 19.559], [1.948, 7.542, 18.438], [1.997, 8.548, 22.216], [8.998, 3.302, 22.236], [8.996, 4.676, 23.705], [1.999, 1.861, 23.756], [8.999, 7.557, 18.187], [5.498, 8.548, 22.216], [0.255, 10.188, 19.533], [2.074, 2.432, 18.458], [5.421, 2.407, 18.35], [5.641, 7.562, 18.385], [3.773, 5.075, 19.66], [3.739, 10.373, 19.688], [7.247, 5.968, 23.331], [3.747, 5.968, 23.33], [5.463, 8.856, 19.989], [8.997, 7.117, 23.751], [5.496, 9.922, 23.683], [0.296, 6.38, 18.032], [1.995, 4.676, 23.705], [5.499, 3.3, 22.237], [3.476, 9.206, 18.069], [7.233, 6.377, 17.982], [1.925, 8.82, 20.058], [0.247, 5.967, 23.329], [9.04, 0.87, 19.535], [3.746, 4.708, 21.751], [0.248, 0.711, 23.319], [7.322, 8.897, 18.109], [5.292, 2.365, 16.268], [1.915, 0.891, 19.877], [0.246, 4.709, 21.75], [5.497, 4.676, 23.705], [7.248, 4.71, 21.75], [0.242, 8.918, 17.927], [0.248, 2.186, 21.94], [9.0, 9.92, 23.684], [1.996, 7.117, 23.749], [3.734, 1.252, 18.173], [3.748, 7.432, 21.934], [0.246, 7.431, 21.933], [8.998, 8.547, 22.216], [6.267, 6.209, 14.717], [8.875, 3.577, 20.077], [1.999, 3.3, 22.236], [8.998, 1.86, 23.758], [7.247, 7.431, 21.933], [7.25, 2.186, 21.942], [9.073, 7.775, 16.022], [8.987, 6.123, 19.76], [0.215, 4.998, 19.649], [5.5, 1.86, 23.758], [1.999, 9.923, 23.684], [3.782, 6.621, 18.222], [9.076, 8.834, 20.0], [3.743, 9.956, 21.731], [7.224, 3.653, 18.008], [0.387, 8.825, 15.442], [2.694, 0.217, 13.602], [5.548, 0.891, 19.842], [0.68, 0.338, 14.272], [4.524, 1.899, 11.461], [3.755, 10.259, 15.469], [2.679, 3.96, 14.894], [3.101, 4.152, 11.315], [9.549, 2.164, 16.327], [4.904, 6.24, 14.872], [1.972, 6.089, 19.902], [7.87, 7.685, 14.154], [6.181, 3.907, 15.034], [7.179, 1.934, 11.491], [6.049, 0.385, 15.751], [5.97, 7.664, 11.979], [0.356, 1.917, 16.596], [1.508, 2.604, 16.217], [6.356, 9.501, 13.769]]}, "structure_after_r2SCAN": {"cell_angstrom": [10.5, 10.5, 29.0], "elements": "Si O O O O Si O Si O O O O O O O O Si O O O O Si Si O Si Si Si Si O O O O O O O O O Si O O O Si Si O O O Si O Si Si Si Si O O Si O O O O O O O Si Si O O Si Si O Si O O O O O O O Hf O O O O O O Hf Hf Hf Hf Hf Hf Hf O O Hf Hf Hf Hf Hf Hf Hf Hf Hf Hf O O O O O Hf O O O Hf O O Hf O O O O O O O O O O O O O Hf O O Hf O O O O O Hf O O O O O O Y Y O O O O Y O O B O Y Y O Y O B O O", "tags": "00000110011001011111111110001000100000011011111001110100100101001111111022111212111212111222212111111221221221112122111222122212221122221112211211111111111111111111", "positions_angstrom": [[9.438, 1.567, 7.378], [3.667, 6.087, 7.537], [10.252, 8.343, 5.757], [7.912, 2.169, 7.53], [0.241, 3.894, 8.659], [2.147, 5.432, 11.694], [6.542, 1.609, 17.35], [0.986, 3.529, 7.285], [6.335, 0.138, 7.292], [6.896, 5.456, 11.209], [3.774, 9.305, 12.125], [3.45, 8.221, 9.06], [4.907, 9.695, 5.4], [0.253, 0.628, 11.443], [9.073, 8.654, 8.256], [2.66, 2.517, 13.163], [3.772, 3.214, 12.192], [5.828, 10.338, 10.864], [0.967, 5.61, 10.58], [2.932, 6.864, 11.544], [1.83, 5.194, 13.24], [6.5, 6.888, 10.641], [7.578, 2.428, 12.923], [4.77, 3.961, 13.177], [10.237, 4.989, 9.759], [6.342, 1.71, 7.647], [2.511, 9.424, 8.47], [1.383, 8.343, 5.96], [1.598, 8.667, 13.155], [2.467, 2.821, 7.408], [5.47, 8.047, 7.34], [5.261, 2.635, 6.831], [6.678, 2.021, 14.166], [9.355, 0.16, 6.597], [1.267, 4.969, 6.611], [10.402, 2.577, 6.522], [9.43, 6.233, 8.997], [3.481, 10.419, 5.812], [10.253, 1.352, 8.771], [1.801, 10.349, 9.57], [5.462, 6.58, 9.465], [2.72, 5.62, 6.29], [3.186, 9.351, 15.919], [9.237, 4.385, 10.898], [5.838, 1.86, 9.168], [3.909, 7.431, 13.924], [9.837, 0.413, 12.839], [7.583, 8.795, 6.012], [6.082, 9.27, 6.477], [5.732, 1.452, 10.699], [5.41, 9.383, 12.099], [9.23, 7.803, 9.552], [2.229, 6.995, 5.527], [10.181, 9.008, 10.235], [9.071, 9.065, 6.668], [2.196, 9.582, 5.242], [9.004, 1.752, 12.872], [1.453, 8.596, 7.566], [3.56, 4.339, 5.624], [7.8, 7.776, 10.275], [3.37, 10.364, 7.452], [8.796, 6.456, 12.722], [4.518, 7.212, 8.349], [3.714, 2.834, 6.311], [9.082, 9.53, 13.08], [7.819, 4.034, 13.136], [2.956, 7.932, 12.736], [8.289, 5.136, 12.007], [4.728, 8.875, 16.028], [0.216, 0.07, 9.896], [4.258, 5.54, 15.352], [3.457, 1.497, 5.381], [-0.341, 10.53, 21.183], [3.164, 2.756, 21.391], [1.901, 8.363, 15.81], [-0.256, 1.653, 17.26], [-0.398, 4.105, 17.831], [6.662, 1.283, 22.772], [4.903, 4.14, 19.462], [6.658, 10.529, 21.185], [3.026, 4.292, 17.498], [5.022, 6.627, 19.397], [1.488, 4.166, 19.588], [4.91, 7.69, 23.203], [6.699, 5.507, 19.043], [3.162, 1.282, 22.77], [8.324, 2.928, 17.772], [6.68, 10.786, 19.043], [1.416, 8.09, 17.945], [1.41, 9.121, 21.668], [8.411, 3.874, 21.687], [8.409, 5.248, 23.156], [1.412, 2.433, 23.207], [8.46, 8.094, 17.676], [4.911, 9.12, 21.667], [-0.353, 10.73, 18.996], [1.419, 2.957, 17.965], [4.822, 2.886, 17.816], [5.116, 8.069, 17.913], [3.204, 5.592, 19.095], [3.118, 10.899, 19.141], [6.66, 6.54, 22.782], [3.16, 6.54, 22.781], [4.891, 9.4, 19.458], [8.41, 7.689, 23.202], [4.909, 10.494, 23.134], [-0.239, 6.944, 17.514], [1.408, 5.248, 23.156], [4.912, 3.872, 21.688], [2.893, 9.755, 17.496], [6.705, 6.911, 17.472], [1.383, 9.396, 19.529], [-0.34, 6.539, 22.78], [8.433, 1.409, 19.126], [3.158, 5.28, 21.202], [-0.339, 1.283, 22.77], [6.764, 9.471, 17.54], [4.673, 2.746, 15.754], [1.293, 1.431, 19.347], [-0.341, 5.281, 21.201], [4.91, 5.248, 23.156], [6.661, 5.282, 21.201], [-0.25, 9.461, 17.391], [-0.339, 2.758, 21.392], [8.413, 10.493, 23.135], [1.409, 7.689, 23.201], [3.102, 1.798, 17.672], [3.161, 8.004, 21.386], [-0.34, 8.003, 21.384], [8.411, 9.119, 21.668], [6.092, 6.462, 14.319], [8.25, 4.104, 19.521], [1.412, 3.872, 21.687], [8.412, 2.432, 23.209], [6.66, 8.003, 21.384], [6.662, 2.758, 21.393], [8.597, 8.185, 15.592], [8.421, 6.66, 19.238], [-0.336, 5.592, 19.12], [4.913, 2.433, 23.21], [1.412, 10.495, 23.136], [3.254, 7.16, 17.751], [8.497, 9.374, 19.452], [3.156, 10.528, 21.182], [6.656, 4.18, 17.359], [0.026, 8.928, 14.899], [2.325, 0.416, 12.917], [4.942, 1.411, 19.292], [0.437, 0.462, 14.038], [4.313, 1.878, 11.369], [3.312, 10.588, 14.876], [2.747, 4.004, 14.883], [3.085, 4.212, 11.112], [8.947, 2.879, 15.76], [4.736, 6.505, 14.533], [1.424, 6.653, 19.396], [7.561, 7.958, 13.732], [6.138, 4.225, 14.92], [6.92, 2.184, 11.475], [5.592, 0.64, 15.397], [5.893, 7.852, 11.811], [-0.295, 2.503, 16.084], [0.948, 3.013, 15.802], [6.053, 9.78, 13.51]]}, "run_times": ["melt and quench of 2 cells with the learned potential PET-MAD, 64 runs (164 atoms): 1,966 to 5,581 s each on 4 vCPUs (AMD EPYC, Intel Xeon).", "r²SCAN relaxation, 127 runs (164 atoms): 121 to 955 s each on 16 vCPUs (AMD EPYC, Intel Xeon).", "HSE06 single point, 4 runs (164 atoms): 541 to 671 s each on 16 vCPUs (AMD EPYC)."]}